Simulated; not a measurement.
{"formula": "BiVO4", "space_group": "I4_1/a", "property": "relaxed structure and ground state", "method": {"name": "RPBE", "program": "dft", "in_general": "The crystal is relaxed with density functional theory in a plane-wave PAW code, using RPBE, a GGA functional, with spin. DFT starts from a learned potential's guess (PET-MAD or PET-OMat) where that lies near the starting structure, and from the starting structure too where the guess goes far. A few collinear magnetic orders are tried wherever a moment survives, and the relaxation keeps the starting symmetry unless such an order lowers it. All this is at 0 K, for perfectly ordered crystals, without zero-point energy, spin–orbit coupling, a Hubbard U or long-range dispersion forces.", "caveats": ["Spin–orbit coupling, which is left out, may narrow this gap. In our tests on 266 insulators with bismuth, pooled over methods from PBE and r²SCAN to hybrids and G₀W₀, it took 0.45 eV off the gap in the median, and up to 1.7."]}, "values": {"volume_Å3_per_atom": 13.51, "density_g_per_cm3": 6.64, "formation_energy_eV_per_atom": -1.808, "band_gap_eV": 2.27, "least_direct_gap_eV": 2.31, "magnetic_order": "none"}, "structure": {"origin_choice": 2, "cell": {"a": 5.209, "c": 11.945}, "sites": [["Bi", "4a", 0, 0.25, 0.125], ["V", "4b", 0, 0.25, 0.625], ["O", "16f", 0.1376, -0.0011, 0.2979]], "relaxed_in": "RPBE", "starting_structure": "a calculated one from the Materials Project", "before_relaxation": {"space_group": "I4_1/a", "origin_choice": 2, "cell": {"a": 5.122, "c": 11.592}, "sites": [["Bi", "4a", 0, 0.25, 0.125], ["V", "4b", 0, 0.25, 0.625], ["O", "16f", 0.141, 0, 0.2959]]}}, "measured": ["Measured at 295 K, in space group C2/c: a = 7.247 Å, b = 11.697 Å, c = 5.090 Å and β = 134.22° (Sleight et al., Materials Research Bulletin, 1979; COD 9013437). The relaxed volume is 4.8% larger. The relaxed crystal is more symmetric than the measured one: its cell's shape differs by strains of up to 1.3%, and its atoms are displaced by up to 0.10 Å."], "notes_on_the_results": {"notes": ["Relaxed BiVO₄: space group I4_1/a, 12 atoms in the primitive cell, 13.51 Å³ per atom, 6.64 g/cm³", "Neighbours: Bi has 8 O (4 at 2.47 and 4 at 2.55 Å) [BiO₈ triangular dodecahedron]. V has 4 O at 1.74 Å [VO₄ tetrahedron, angles 106 to 116°]. O has 1 V at 1.74 Å and 2 Bi at 2.47 and 2.55 Å. The shortest Bi–V distance is 3.68 Å, Bi–Bi 3.96 Å and V–V 3.96 Å.", "Formation energy: −1.808 eV per atom, from rhombohedral Bi (space group R-3m), bcc V (space group Im-3m) and O₂ molecules.", "Magnetism: no moments survive from a start with parallel spins.", "Band gap (RPBE): 2.27 eV, indirect, from a point near k = (0.26, 0.4, 0) to a point near k = (0.09, 0.49, 0). At their nearest, the two edges' k-points lie 0.24 Å⁻¹ apart. The least direct gap is 2.31 eV, at a point near k = (0.1, 0.46, 0). Spin–orbit coupling, which is left out, may narrow this gap. In our tests on 266 insulators with bismuth, pooled over methods from PBE and r²SCAN to hybrids and G₀W₀, it took 0.45 eV off the gap in the median, and up to 1.7. Here k is in the reciprocal axes of the conventional cell."]}, "run_times": {"this_calculation": ["The learned potential PET-OMat, first guess at the structure, which DFT may not use (12 atoms): 10 s on 4 vCPUs (AMD EPYC).", "RPBE single point, 2 runs (12 atoms): 9 s (245 k-points) and 10 s (75 k-points, spin-polarised) on 4 vCPUs (AMD EPYC).", "RPBE relaxation (12 atoms, 75 k-points, 6 steps): 12 s on 4 vCPUs (AMD EPYC).", "RPBE single point with band energies, 3 runs (12 atoms, 75 k-points): from 10 s (bands at 49 k-points) to 12 s (bands at 60 k-points) on 4 vCPUs (AMD EPYC), summing to 33 s.", "Together these used 4.9 vCPU-minutes."]}}